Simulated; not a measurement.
{"formula": "Ni4Rh5", "space_group": "I4/mmm", "property": "relaxed structure and formation energy", "method": {"name": "r²SCAN", "program": "dft", "known_error": "On magnetic metals in our tests, it missed measured formation enthalpies by 0.08 eV per atom and volumes by 2% on average. Its competing phases and elements may have used any of our builds. Put on one zero, their energies agreed within 0.13 meV per atom in nine of ten, but about one magnetic run in fifty ended in another state."}, "notes": ["A learned potential took the relaxation's first steps, and DFT finished it. No distortion of lower symmetry was looked for, except any that an order of spins or orbitals brings, so the crystal may be unstable against one.", "The hull is built from a list of measured and predicted phases of these elements, in the same method. Most of those were relaxed by a learned potential and then loosely by DFT, which in a few left the potential's cell as it was.", "In our tests the cohesive energies of 22 transition metals missed by 0.4 eV per atom on average, and a compound carries its elements' errors in proportion.", "The states at the Fermi level are averaged over about 0.1 eV.", "A label such as Rh1 counts that element's sites, in the structure's order.", "The formation energy is relative to ferromagnetic fcc Ni and fcc Rh.", "Our list of phases has no other structure of this formula, so none was compared.", "The calculation leaves out spin–orbit coupling, which is strong on Rh, and can change or remove the moments, and with them the order and any gap.", "r²SCAN can give a metal moments that are too large, or that the real one lacks, and can choose the wrong order."], "structure": {"cell": {"a": 7.855, "c": 3.674}, "sites": [["Ni", "8h", 0.3329, 0.3329, 0], ["Rh", "2a", 0, 0, 0], ["Rh", "8i", 0.3297, 0, 0]], "relaxed_in": "r²SCAN", "before_relaxation": {"source": "a calculated one from the Alexandria database", "space_group": "I4/mmm", "cell": {"a": 7.938, "c": 3.701}, "sites": [["Ni", "8h", 0.3334, 0.3334, 0], ["Rh", "2a", 0, 0, 0], ["Rh", "8i", 0.3293, 0, 0]]}}, "values": {"formation_energy_eV_per_atom": 0.034, "energy_above_hull_meV_per_atom": 35, "cohesive_energy_eV_per_atom": 5.06, "band_gap_eV": 0.0, "states_at_fermi_level_per_eV_per_atom": 1.0, "unenhanced_sommerfeld_coefficient_mJ_per_K2_per_mol_of_atoms": 2.35, "density_g_per_cm3": 10.98, "volume_Å3_per_atom": 12.59, "magnetic_order": "ferromagnetic", "kind_of_order_is_decided_in_this_method": true, "net_moment_μB_per_formula_unit": 7.65, "dimensions_of_bonding": 3, "is_polar": false, "nearest_neighbours_Å": {"Ni–Rh": 2.59, "Rh–Rh": 2.59}, "neighbours": {"Ni": "8 Rh (4 at 2.59, 2 at 2.61 and 2 at 2.62 Å) and 4 Ni (2 at 2.60 and 2 at 2.62 Å) [cuboctahedron]", "Rh1": "4 Rh at 2.59 Å and 8 Ni at 2.61 Å [cuboctahedron]", "Rh2": "6 Rh (1 at 2.59, 4 at 2.64 and 1 at 2.68 Å) and 6 Ni (4 at 2.59 and 2 at 2.62 Å) [cuboctahedron]"}, "lowest_mixture_of_other_formulas": [{"formula": "Ni4Rh", "space_group": "I4/m", "share_of_atoms": 0.556, "formation_energy_eV_per_atom": -0.002, "structure_is_from": "Alexandria"}, {"formula": "Rh", "share_of_atoms": 0.444}], "energy_above_that_mixture_meV_per_atom": 35}, "run_times": {"relaxation_and_ground_state": ["The learned potential PET-OMat, first guess at the structure, which DFT may not use (9 atoms): 11 s on 4 vCPUs (AMD EPYC).", "r²SCAN single point, 4 runs (spin-polarised): from 11 s (9 atoms, 81 k-points) to 83 s (36 atoms, 96 k-points, light settings) on 4 vCPUs (Intel Xeon), summing to 2.5 min.", "r²SCAN relaxation (9 atoms, 320 k-points, spin-polarised, 6 steps): 46 s on 4 vCPUs (Intel Xeon 6975P-C).", "r²SCAN single point, 5 runs (9 atoms, 375 k-points, light settings): from 12 s to 25 s (spin-polarised) on 4 vCPUs (Intel Xeon), summing to 97 s.", "r²SCAN single point, 6 runs (spin-polarised): from 12 s to 26 s (both of those: 18 atoms, 192 k-points, light settings) on 16 vCPUs (Intel Xeon), summing to 1.8 min.", "r²SCAN relaxation (18 atoms, 160 k-points, spin-polarised, 6 steps): 30 s on 16 vCPUs (Intel Xeon).", "r²SCAN single point with band energies (9 atoms, 1,029 k-points, bands at 229 k-points, spin-polarised): 32 s on 4 vCPUs (AMD EPYC 9R45).", "Together these used 60 vCPU-minutes."]}}